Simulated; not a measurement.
{"series": "A film of a tetragonal (P4mm) perovskite-type crystal (001), 17 cation planes thick, ending in AO, at the polar bulk's lattice, between VO₂-ended SrVO₃(001) electrodes", "what_changes": "the film", "about": "These values are gathered from the members' own records, and the series may have further members that aren't given here. A pair of members is compared in the methods that have both. The methods disagree on it if two put it in opposite orders, each by more than any stated margin, and it's otherwise too close to tell if one is within that margin. Signs are counted likewise. A percentage is null where the mean size is within the margin. Agreement between methods doesn't show that they're right.", "quantities": [{"quantity": "the electron barrier at the top electrode, with the polarisation pointing towards it, with HSE06's band edges, in eV", "methods_and_checks": ["Each is a shorted, periodic stack at 0 K, relaxed in r²SCAN+rVV10 in VASP from one domain, with interfaces that the learned potential PET-MAD proposed. The other methods are single points on that structure. The electrodes are strained onto the film, by amounts and in cells that can differ between members. An alloy is one ordered arrangement. A stack with an electrode of pure Fe, Co or Ni has collinear spin, and any other has no spin, even if it's magnetic. A barrier is the distance from the Fermi level to the film's band edge, extrapolated to its outermost cations along the straight line of the electrostatic potential at its middle's atoms, whose slope is the field. In a polar (001) fluorite that line is fitted with a tail from each face, which falls to 31% a plane, so its field is the one that the middle would have without the faces' distortions. The values with HSE06's edges are r²SCAN+rVV10's, moved by HSE06's shift of the edge in the film's bulk, so for one bulk their changes are r²SCAN+rVV10's own. These ideal interfaces miss our marks against measured ones, which are rough, oxidised and full of defects. Our 52 barriers with HSE06's edges are a mean of 0.6 eV (28%) off, counting three that we couldn't calculate as wholly wrong, and their changes between electrodes 0.47 eV (94%), with 71% of signs right. In GaN the Fermi level always came out too near the valence band, by up to 1.2 eV. In our own tests, HSE06 in the whole stack differed from its edges alone by a mean of 0.15 eV, and by up to 0.7 (25%). An electrode twice as thick moved two stacks' barriers by up to 0.07 eV (3%), and Quantum ESPRESSO matched VASP's PBEsol barriers to a mean of 0.01 eV (under 1%). Faces of nearly the same energy can have very different barriers, and the search can miss a lower one. Between HfO₂, Hf₀.₅Zr₀.₅O₂ and ZrO₂ on one electrode, beyond the usual shift between those films, 30% of the barriers differed by over 0.25 eV (14% of their mean), and the worst by 2.5 eV, which can reverse the change on switching. So such a difference may come from the face that was found, and not from the film or electrode."]}, {"quantity": "the electron barrier at the top electrode, with the polarisation pointing towards it, in eV", "methods_and_checks": ["Each is a shorted, periodic stack at 0 K, relaxed in r²SCAN+rVV10 in VASP from one domain, with interfaces that the learned potential PET-MAD proposed. The other methods are single points on that structure. The electrodes are strained onto the film, by amounts and in cells that can differ between members. An alloy is one ordered arrangement. A stack with an electrode of pure Fe, Co or Ni has collinear spin, and any other has no spin, even if it's magnetic. A barrier is the distance from the Fermi level to the film's band edge, extrapolated to its outermost cations along the straight line of the electrostatic potential at its middle's atoms, whose slope is the field. In a polar (001) fluorite that line is fitted with a tail from each face, which falls to 31% a plane, so its field is the one that the middle would have without the faces' distortions. These ideal interfaces miss our marks against measured ones, which are rough, oxidised and full of defects. Our 52 barriers with HSE06's edges are a mean of 0.6 eV (28%) off, counting three that we couldn't calculate as wholly wrong, and their changes between electrodes 0.47 eV (94%), with 71% of signs right. In GaN the Fermi level always came out too near the valence band, by up to 1.2 eV. In our own tests, HSE06 in the whole stack differed from its edges alone by a mean of 0.15 eV, and by up to 0.7 (25%). An electrode twice as thick moved two stacks' barriers by up to 0.07 eV (3%), and Quantum ESPRESSO matched VASP's PBEsol barriers to a mean of 0.01 eV (under 1%). Faces of nearly the same energy can have very different barriers, and the search can miss a lower one. Between HfO₂, Hf₀.₅Zr₀.₅O₂ and ZrO₂ on one electrode, beyond the usual shift between those films, 30% of the barriers differed by over 0.25 eV (14% of their mean), and the worst by 2.5 eV, which can reverse the change on switching. So such a difference may come from the face that was found, and not from the film or electrode."]}, {"quantity": "the electron barrier at the top electrode, with the polarisation pointing away from it, with HSE06's band edges, in eV", "methods_and_checks": ["Each is a shorted, periodic stack at 0 K, relaxed in r²SCAN+rVV10 in VASP from one domain, with interfaces that the learned potential PET-MAD proposed. The other methods are single points on that structure. The electrodes are strained onto the film, by amounts and in cells that can differ between members. An alloy is one ordered arrangement. A stack with an electrode of pure Fe, Co or Ni has collinear spin, and any other has no spin, even if it's magnetic. A barrier is the distance from the Fermi level to the film's band edge, extrapolated to its outermost cations along the straight line of the electrostatic potential at its middle's atoms, whose slope is the field. In a polar (001) fluorite that line is fitted with a tail from each face, which falls to 31% a plane, so its field is the one that the middle would have without the faces' distortions. The values with HSE06's edges are r²SCAN+rVV10's, moved by HSE06's shift of the edge in the film's bulk, so for one bulk their changes are r²SCAN+rVV10's own. These ideal interfaces miss our marks against measured ones, which are rough, oxidised and full of defects. Our 52 barriers with HSE06's edges are a mean of 0.6 eV (28%) off, counting three that we couldn't calculate as wholly wrong, and their changes between electrodes 0.47 eV (94%), with 71% of signs right. In GaN the Fermi level always came out too near the valence band, by up to 1.2 eV. In our own tests, HSE06 in the whole stack differed from its edges alone by a mean of 0.15 eV, and by up to 0.7 (25%). An electrode twice as thick moved two stacks' barriers by up to 0.07 eV (3%), and Quantum ESPRESSO matched VASP's PBEsol barriers to a mean of 0.01 eV (under 1%). Faces of nearly the same energy can have very different barriers, and the search can miss a lower one. Between HfO₂, Hf₀.₅Zr₀.₅O₂ and ZrO₂ on one electrode, beyond the usual shift between those films, 30% of the barriers differed by over 0.25 eV (14% of their mean), and the worst by 2.5 eV, which can reverse the change on switching. So such a difference may come from the face that was found, and not from the film or electrode."], "members": [{"member": "BaTiO₃", "note": "Its cell has 16 Å², with an electrode strained by up to 4%. It has doubts on the k-mesh and spin. "}, {"member": "KNbO₃", "note": "Its cell has 16 Å², with an electrode strained by up to 4%. It has doubts on the k-mesh and spin. ", "HSE06's edges on r²SCAN+rVV10's line-up": 0.28}, {"member": "PbTiO₃", "note": "Its cell has 15 Å², with an electrode strained by up to 2%. It has doubts on the k-mesh and spin. ", "HSE06's edges on r²SCAN+rVV10's line-up": 1.21}, {"member": "PbZr₀.₅Ti₀.₅O₃", "note": "Its cell has 32 Å², with an electrode strained by up to 4%. Symmetry holds its faces, which may be at a saddle point. It has doubts on spin and carriers that may spill into the film in r²SCAN+rVV10.", "HSE06's edges on r²SCAN+rVV10's line-up": 1.61}]}, {"quantity": "the electron barrier at the top electrode, with the polarisation pointing away from it, in eV", "methods_and_checks": ["Each is a shorted, periodic stack at 0 K, relaxed in r²SCAN+rVV10 in VASP from one domain, with interfaces that the learned potential PET-MAD proposed. The other methods are single points on that structure. The electrodes are strained onto the film, by amounts and in cells that can differ between members. An alloy is one ordered arrangement. A stack with an electrode of pure Fe, Co or Ni has collinear spin, and any other has no spin, even if it's magnetic. A barrier is the distance from the Fermi level to the film's band edge, extrapolated to its outermost cations along the straight line of the electrostatic potential at its middle's atoms, whose slope is the field. In a polar (001) fluorite that line is fitted with a tail from each face, which falls to 31% a plane, so its field is the one that the middle would have without the faces' distortions. These ideal interfaces miss our marks against measured ones, which are rough, oxidised and full of defects. Our 52 barriers with HSE06's edges are a mean of 0.6 eV (28%) off, counting three that we couldn't calculate as wholly wrong, and their changes between electrodes 0.47 eV (94%), with 71% of signs right. In GaN the Fermi level always came out too near the valence band, by up to 1.2 eV. In our own tests, HSE06 in the whole stack differed from its edges alone by a mean of 0.15 eV, and by up to 0.7 (25%). An electrode twice as thick moved two stacks' barriers by up to 0.07 eV (3%), and Quantum ESPRESSO matched VASP's PBEsol barriers to a mean of 0.01 eV (under 1%). Faces of nearly the same energy can have very different barriers, and the search can miss a lower one. Between HfO₂, Hf₀.₅Zr₀.₅O₂ and ZrO₂ on one electrode, beyond the usual shift between those films, 30% of the barriers differed by over 0.25 eV (14% of their mean), and the worst by 2.5 eV, which can reverse the change on switching. So such a difference may come from the face that was found, and not from the film or electrode."], "members": [{"member": "BaTiO₃", "note": "Its cell has 16 Å², with an electrode strained by up to 4%. It has doubts on the k-mesh and spin. ", "r²SCAN+rVV10": 0.48, "PBEsol": 0.37, "LDA": 0.36, "RPBE": 0.41}, {"member": "KNbO₃", "note": "Its cell has 16 Å², with an electrode strained by up to 4%. It has doubts on the k-mesh and spin. ", "PBEsol": -0.04, "LDA": -0.04, "RPBE": -0.02}, {"member": "PbTiO₃", "note": "Its cell has 15 Å², with an electrode strained by up to 2%. It has doubts on the k-mesh and spin. ", "r²SCAN+rVV10": 0.69, "PBEsol": 0.53, "LDA": 0.51}, {"member": "PbZr₀.₅Ti₀.₅O₃", "note": "Its cell has 32 Å², with an electrode strained by up to 4%. Symmetry holds its faces, which may be at a saddle point. It has doubts on spin and carriers that may spill into the film in r²SCAN+rVV10.", "r²SCAN+rVV10": 1.3, "PBEsol": 1.05, "LDA": 1.03, "RPBE": 1.12}]}, {"quantity": "the upward polarisation in the film's middle, as a share of the bulk's at the same strain, after relaxing from the upward state", "methods_and_checks": ["Each is a shorted, periodic stack at 0 K, relaxed in r²SCAN+rVV10 in VASP from one domain, with interfaces that the learned potential PET-MAD proposed. The other methods are single points on that structure. The electrodes are strained onto the film, by amounts and in cells that can differ between members. An alloy is one ordered arrangement. A stack with an electrode of pure Fe, Co or Ni has collinear spin, and any other has no spin, even if it's magnetic. The barriers' changes on switching also miss our mark. Eight are a mean of 0.7 eV (130%) from measured ones, which is worse than guessing no change. SrRuO₃'s screening length on BaTiO₃ is 2.1 and 3.4 times two measured ones. An electrode twice as thick moved two stacks' changes by 0.05 eV (14 and 10%). Faces of nearly the same energy can have very different barriers, and the search can miss a lower one. Between HfO₂, Hf₀.₅Zr₀.₅O₂ and ZrO₂ on one electrode, beyond the usual shift between those films, 30% of the barriers differed by over 0.25 eV (14% of their mean), and the worst by 2.5 eV, which can reverse the change on switching. So such a difference may come from the face that was found, and not from the film or electrode."], "members": [{"member": "BaTiO₃", "note": "Its cell has 16 Å², with an electrode strained by up to 4%. It has doubts on the k-mesh and spin. ", "r²SCAN+rVV10": 0.79}, {"member": "KNbO₃", "note": "Its cell has 16 Å², with an electrode strained by up to 4%. It has doubts on the k-mesh and spin. "}, {"member": "PbTiO₃", "note": "Its cell has 15 Å², with an electrode strained by up to 2%. It has doubts on the k-mesh and spin. ", "r²SCAN+rVV10": 0.77}, {"member": "PbZr₀.₅Ti₀.₅O₃", "note": "Its cell has 32 Å², with an electrode strained by up to 4%. Symmetry holds its faces, which may be at a saddle point. It has doubts on spin and carriers that may spill into the film in r²SCAN+rVV10.", "r²SCAN+rVV10": 0.89}]}, {"quantity": "the top electrode's electron barrier with the polarisation pointing away from it, less that with it pointing towards it, in eV", "methods_and_checks": ["Each is a shorted, periodic stack at 0 K, relaxed in r²SCAN+rVV10 in VASP from one domain, with interfaces that the learned potential PET-MAD proposed. The other methods are single points on that structure. The electrodes are strained onto the film, by amounts and in cells that can differ between members. An alloy is one ordered arrangement. A stack with an electrode of pure Fe, Co or Ni has collinear spin, and any other has no spin, even if it's magnetic. A barrier is the distance from the Fermi level to the film's band edge, extrapolated to its outermost cations along the straight line of the electrostatic potential at its middle's atoms, whose slope is the field. In a polar (001) fluorite that line is fitted with a tail from each face, which falls to 31% a plane, so its field is the one that the middle would have without the faces' distortions. A cubic electrode on a perovskite starts from one registry in both polarities, and otherwise each polarity has its own lowest interfaces. A change in their bonding can outweigh the imperfect screening, and reverse the sign. The barriers' changes on switching also miss our mark. Eight are a mean of 0.7 eV (130%) from measured ones, which is worse than guessing no change. SrRuO₃'s screening length on BaTiO₃ is 2.1 and 3.4 times two measured ones. An electrode twice as thick moved two stacks' changes by 0.05 eV (14 and 10%). Faces of nearly the same energy can have very different barriers, and the search can miss a lower one. Between HfO₂, Hf₀.₅Zr₀.₅O₂ and ZrO₂ on one electrode, beyond the usual shift between those films, 30% of the barriers differed by over 0.25 eV (14% of their mean), and the worst by 2.5 eV, which can reverse the change on switching. So such a difference may come from the face that was found, and not from the film or electrode."]}, {"quantity": "the top electrode's effective screening length, in Å", "methods_and_checks": ["Each is a shorted, periodic stack at 0 K, relaxed in r²SCAN+rVV10 in VASP from one domain, with interfaces that the learned potential PET-MAD proposed. The other methods are single points on that structure. The electrodes are strained onto the film, by amounts and in cells that can differ between members. An alloy is one ordered arrangement. A stack with an electrode of pure Fe, Co or Ni has collinear spin, and any other has no spin, even if it's magnetic. A barrier is the distance from the Fermi level to the film's band edge, extrapolated to its outermost cations along the straight line of the electrostatic potential at its middle's atoms, whose slope is the field. In a polar (001) fluorite that line is fitted with a tail from each face, which falls to 31% a plane, so its field is the one that the middle would have without the faces' distortions. The effective screening length is ε₀ times the barrier's change on switching, over the displacement field's. A cubic electrode on a perovskite starts from one registry in both polarities, and otherwise each polarity has its own lowest interfaces. A change in their bonding can outweigh the imperfect screening, and reverse the sign. The barriers' changes on switching also miss our mark. Eight are a mean of 0.7 eV (130%) from measured ones, which is worse than guessing no change. SrRuO₃'s screening length on BaTiO₃ is 2.1 and 3.4 times two measured ones. An electrode twice as thick moved two stacks' changes by 0.05 eV (14 and 10%). Faces of nearly the same energy can have very different barriers, and the search can miss a lower one. Between HfO₂, Hf₀.₅Zr₀.₅O₂ and ZrO₂ on one electrode, beyond the usual shift between those films, 30% of the barriers differed by over 0.25 eV (14% of their mean), and the worst by 2.5 eV, which can reverse the change on switching. So such a difference may come from the face that was found, and not from the film or electrode."]}, {"quantity": "the field along the polarisation, in MV/cm", "methods_and_checks": ["Each is a shorted, periodic stack at 0 K, relaxed in r²SCAN+rVV10 in VASP from one domain, with interfaces that the learned potential PET-MAD proposed. The other methods are single points on that structure. The electrodes are strained onto the film, by amounts and in cells that can differ between members. An alloy is one ordered arrangement. A stack with an electrode of pure Fe, Co or Ni has collinear spin, and any other has no spin, even if it's magnetic. A barrier is the distance from the Fermi level to the film's band edge, extrapolated to its outermost cations along the straight line of the electrostatic potential at its middle's atoms, whose slope is the field. In a polar (001) fluorite that line is fitted with a tail from each face, which falls to 31% a plane, so its field is the one that the middle would have without the faces' distortions. A cubic electrode on a perovskite starts from one registry in both polarities, and otherwise each polarity has its own lowest interfaces. A change in their bonding can outweigh the imperfect screening, and reverse the sign. The barriers' changes on switching also miss our mark. Eight are a mean of 0.7 eV (130%) from measured ones, which is worse than guessing no change. SrRuO₃'s screening length on BaTiO₃ is 2.1 and 3.4 times two measured ones. An electrode twice as thick moved two stacks' changes by 0.05 eV (14 and 10%). Faces of nearly the same energy can have very different barriers, and the search can miss a lower one. Between HfO₂, Hf₀.₅Zr₀.₅O₂ and ZrO₂ on one electrode, beyond the usual shift between those films, 30% of the barriers differed by over 0.25 eV (14% of their mean), and the worst by 2.5 eV, which can reverse the change on switching. So such a difference may come from the face that was found, and not from the film or electrode."]}]}